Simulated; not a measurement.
{"formula": "WPt2Ge3", "space_group": "Pmc2_1", "property": "optical response and colour of a metal", "method": {"name": "r²SCAN", "program": "dft", "known_error": "In our tests on 21 metals, its reflectance near 633 nm missed the measured one by 4 percentage points in the median, but by 19 to 28 in copper, TiN and AuAl₂, and in an earlier test by 38 in VN."}, "notes": ["The spectrum is that of independent particles, without local fields or spin–orbit coupling. The free electrons' damping isn't calculated, but taken as 0.1 eV. The transitions between bands are smeared by 0.1 eV, and their lifetimes, which would smooth peaks and dips, are left out.", "A reflectance is a flat surface's at normal incidence, and the colour is that of its mirror reflection in daylight. They and ε are means over polarisations. The film is free-standing and has that mean ε, and the sunlight is AM1.5G. The sphere is far smaller than the wavelength, and a value for a range is a mean over photon energy.", "The lowest plasmon is taken as the first energy at which ε₁ rises through zero with an ε₂ under 2, or under 5 if that zero is sharp. The strongest peak of energy loss can lie far higher. Over 8 eV ε₁ often grazes zero, so the plasmon can be many eV wide, and another zero could have counted. Its energy hasn't been tested against measurement."], "structure": {"cell": {"a": 3.626, "b": 9.376, "c": 5.628}, "sites": [["W", "2a", 0, 0.1046, 0], ["Pt", "2a", 0, 0.2095, 0.4939], ["Pt", "2b", 0.5, 0.4646, 0.4989], ["Ge", "2a", 0, 0.3789, 0.8298], ["Ge", "2b", 0.5, 0.0637, 0.6772], ["Ge", "2b", 0.5, 0.2768, 0.1841]], "relaxed_in": "r²SCAN", "starting_structure": "a calculated one from the Alexandria database"}, "values": {"unscreened_plasma_energy_of_free_electrons_eV": 3.57, "least_unscreened_plasma_energy_over_polarisations_eV": 2.44, "polarisation_of_plasmon_and_onset": "along a", "lowest_plasmon_eV": 19.94, "interband_onset_eV": null, "reflectance_percent": {"450 nm": 47, "550 nm": 48, "633 nm": 49, "650 nm": 49}, "permittivity_at_633_nm": {"ε1": 12, "ε2": 21}, "interband_ε2": {"0.5 eV": 20, "0.75 eV": 13, "1 eV": 12, "1.25 eV": 16, "1.5 eV": 21, "2 eV": 21, "3 eV": 18, "5 eV": 15}, "colour_CIELAB": {"L*": 75, "a*": 1, "b*": 1, "C*": 2}, "sunlight_absorbed_by_an_opaque_piece_percent": 51, "daylight_through_a_10_nm_film_percent": 22, "width_of_hyperbolic_range_eV": 0.0, "absorption_of_a_small_sphere_in_water_um2_per_um3": {"400 to 700 nm": 9.6, "700 to 1350 nm": 3.7}, "mean_interband_ε2_from_800_to_2500_nm": 15}, "ground_state": {"method": "r²SCAN", "program": "dft", "energy_above_hull_meV_per_atom": 77, "magnetic_order": "none"}, "notes_on_the_results": {"notes": ["The free electrons' plasma energy is 3.57 eV (4.1 along a, 2.4 along b and 3.9 along c). The plasmon is given for light polarised along a, where the crystal conducts best. That polarisation's ε₁ first rises through zero at 0.85 eV, but with an ε₂ of 14 that is too damped to count as a plasmon. The lowest zero that is sharp, or has little loss, is the plasmon at 19.94 eV.", "Up to 8 eV, the mean ε₂ of the transitions between bands has a local peak of 23 at 1.7 eV. For light polarised along a, the ε₂ of the transitions between bands is already over 1 at 0.3 eV, the lowest energy that is looked at, so no onset is given. A clear window, in which it stays under 1 just above the plasmon, is looked for only where the plasmon lies under 5 eV.", "At 633 nm, depending on the polarisation, it reflects 50% along a, 52% along b and 45% along c, a contrast of 7 points.", "Between 0.5 and 5 eV, a small sphere of it in water absorbs with its most prominent peak at 0.84 eV, where its cross-section for each volume is 5.2 μm² per μm³ and ε is −1.1 + 12i for the polarisation that absorbs most. By 5 eV that cross-section has risen further, to 35. The sphere's plasmon needs ε₁ near −3.5 and a small ε₂.", "From 0.37 eV to 0.86 eV, ε₁ is negative for one polarisation and positive for another, and that is the widest of several such stretches. But to count as hyperbolic it has to be larger in size than ε₂ in both, and no such range is 0.05 eV wide. Within that stretch it comes nearest at 0.71 eV, where ε is −11 + 17i along a, 15 + 20i along b and −10 + 14i along c."]}, "run_times": {"this_property": ["r²SCAN single point with independent-particle optics (12 atoms, 288 k-points, 72-point k-mesh for the optics, 181 bands, k·p interpolation between the k-points): 3.7 min on 4 vCPUs (Intel Xeon)."]}}